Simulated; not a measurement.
{"formula": "TmRuGe", "space_group": "Pnma", "property": "Mössbauer parameters", "of": {"nucleus": "99Ru"}, "method": {"name": "r²SCAN", "program": "our DFT code", "known_error": "In our tests its isomer shifts missed 11 measured ones by 0.06 mm/s on average, of a range of 1.9."}, "notes": ["The parameters are for atoms at rest. Velocities are for the γ ray of 89.4 keV. The coupling is eQVzz, for the excited level's tabulated quadrupole moment Q of +231 mb (Stone, IAEA, INDC(NDS)-0833, 2021).", "The isomer shift is against Ru metal, from the density at the nucleus by a straight line that is fitted to the measured shifts of 11 sites. Four of those are complex ions, which we calculated in salts of our own choice. We haven't compared this nucleus's calculated couplings with measured ones. Any hyperfine field from the 4f moments of Tm is left out.", "The remaining notes are on the crystal's structure and ground state.", "Tm is calculated as trivalent, with its 4f electrons held in the core, so their moment and levels are left out. Its PAW file is pslibrary's, regenerated with an added f projector that was set by agreement with VASP."], "caution": "The crystal's structure or ground state is in some doubt; see the notes after the results.", "structure": {"cell": {"a": 6.928, "b": 4.362, "c": 7.151}, "sites": [["Tm", "4c", 0.013, 0.25, 0.1928], ["Ru", "4c", 0.3448, 0.25, 0.9376], ["Ge", "4c", 0.2044, 0.25, 0.6069]], "relaxed_in": "r²SCAN", "starting_structure": "a calculated one from the Materials Project"}, "values": {"sites": {"Ru": {"isomer_shift_mm_per_s": -0.35, "quadrupole_coupling_mm_per_s": 0.43, "Vzz_1e21_V_per_m2": 5.52, "asymmetry": 0.26, "Vzz_axis": "at 15° to its shortest bond (to Ge)"}}}, "ground_state": {"method": "r²SCAN", "program": "our DFT code", "energy_above_hull_meV_per_atom": 0, "magnetic_order_without_4f_moments": "none"}, "notes_on_the_results": {"notes": ["By Löwdin's projections, Ru's d orbitals hold 7.52 electrons, and dxy + dx²−y² − (dxz + dyz)/2 − dz² is +0.07, with z along the axis of Vzz. These counts move charge from anions to cations, so they compare only between sites with like neighbours, and to about 0.03 electron. A positive imbalance makes Vzz more positive, but uneven p orbitals, which aren't counted, often outweigh it.", "The remaining notes are on the crystal's structure and ground state.", "Learned potentials relaxed some other structures of this formula and put them higher, and DFT didn't calculate them, so one may still be lower."]}, "run_times": {"this_property": ["Our DFT code, r²SCAN single point with electric field gradients (12 atoms, 882 k-points): 22 s on 16 vCPUs (AMD EPYC).", "Our DFT code, r²SCAN single point with electric field gradients (12 atoms, 400 k-points): 31 s on 4 vCPUs (AMD EPYC).", "Our DFT code, r²SCAN single point (12 atoms, 400 k-points): 52 s on 4 vCPUs (AMD EPYC).", "Together these used 11 vCPU-minutes."]}}